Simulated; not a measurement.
{"formula": "Mn(CO3)(SO4)", "space_group": "P2_1/m", "property": "phonon spectrum", "method": {"name": "harmonic phonons by finite displacements in r²SCAN+U+rVV10", "program": "Our DFT code for the forces and phonopy 4.13 for the interpolation, with our own scripts for the force constants and sums", "known_error": "In our tests of r²SCAN, 11 of 136 crystals with a measured structure had an imaginary mode, and in 7 crystals whose lowest mode was at 20i to 73i cm⁻¹, VASP's lay within 9 cm⁻¹ of it."}, "notes": ["The force constants are from frozen waves at 8 distinct wavevectors, on a superlattice that is at least 9 Å across.", "The LO–TO splitting is from Born charges and ε∞ found by perturbation theory in our DFT code with PBEsol+U, on the crystal as relaxed in PBEsol+U, with a U of 3.9 eV on Mn, so the longitudinal modes and the highest frequency are less sure than the rest.", "The optical frequencies at Γ are without the shift of the longitudinal modes.", "The zone's boundary is listed only where a wave doubles the cell.", "The dispersion's lines are in the reciprocal axes of the conventional cell, and run from Γ up to the wave that doubles the primitive cell. A point with * is interpolated, which is least sure for the lowest branches, and can make a real mode imaginary. At ζ = 0 the longitudinal modes have their shift for that direction. On a superlattice under 10 Å across, a low mode with * can be off by half or more, as one was in our test of HfVGe.", "A negative frequency is an imaginary one.", "Wavevectors q are in the reciprocal axes of the conventional cell.", "The remaining notes are on the crystal's structure and ground state.", "In our tests on oxides, the gap in r²SCAN with a U missed measured ones by 0.5 eV on average, and was about as often too wide as too narrow.", "r²SCAN+U+rVV10 can choose the wrong magnetic order, or give one to a crystal that really has none."], "caution": "Some of these results are doubtful; see the notes after them.", "structure": {"cell": {"a": 4.977, "b": 6.097, "c": 7.828, "beta": 96.38}, "sites": [["Mn", "2e", 0.208, 0.25, 0.3081], ["C", "2e", 0.2884, 0.25, 0.0219], ["S", "2e", 0.7355, 0.25, 0.5846], ["O", "2e", 0.0473, 0.25, 0.0807], ["O", "2e", 0.335, 0.25, 0.8749], ["O", "2e", 0.4418, 0.25, 0.5285], ["O", "2e", 0.4726, 0.25, 0.1601], ["O", "2e", 0.8805, 0.25, 0.4322], ["O", "4f", 0.1902, 0.5611, 0.3022]], "relaxed_in": "r²SCAN+U+rVV10 (U = 1.7 eV on Mn)", "starting_structure": "a calculated one from the Alexandria database"}, "values": {"has_imaginary_modes": true, "most_imaginary_frequency_cm-1": -83, "most_imaginary_at": "q = (1/2, 0, 1/2)", "highest_frequency_cm-1": 1782, "optical_frequencies_at_gamma_cm-1": [-74, 70, 84, 86, 110, 111, 118, 152, 170, 170, 198, 198, 211, 216, 226, 230, 254, 276, 278, 282, 283, 375, 409, 410, 418, 431, 443, 444, 446, 471, 481, 568, 582, 596, 599, 627, 628, 656, 659, 700, 703, 768, 777, 985, 988, 1038, 1045, 1048, 1053, 1097, 1111, 1135, 1141, 1161, 1219, 1747, 1766], "highest_longitudinal_frequency_at_gamma_cm-1": 1770, "frequencies_at_zone_boundary_cm-1": {"q = (1/2, 0, 1/2)": [-83, 60, 67, 68, 88, 88, 100, 104, 113, 117, 147, 190, 190, 193, 206, 209, 230, 235, 235, 241, 272, 279, 295, 301, 384, 404, 413, 419, 421, 423, 441, 443, 472, 483, 571, 578, 610, 613, 623, 628, 654, 664, 699, 701, 770, 776, 985, 986, 1040, 1042, 1048, 1064, 1112, 1143, 1153, 1159, 1164, 1215, 1754, 1759], "q = (1/2, 0, 0)": [-77, 73, 75, 75, 79, 93, 98, 103, 109, 113, 146, 179, 193, 195, 202, 209, 230, 231, 233, 240, 268, 285, 296, 310, 382, 404, 414, 417, 423, 429, 441, 443, 471, 482, 571, 578, 613, 613, 621, 623, 652, 663, 699, 702, 770, 776, 984, 986, 1040, 1042, 1050, 1065, 1116, 1140, 1150, 1155, 1193, 1218, 1754, 1757], "q = (0, 0, 1/2)": [-77, 33, 44, 60, 79, 82, 92, 93, 112, 129, 151, 162, 172, 191, 204, 213, 220, 220, 235, 250, 270, 274, 274, 285, 375, 408, 409, 418, 430, 445, 447, 463, 475, 482, 568, 582, 601, 602, 624, 625, 657, 667, 702, 702, 768, 777, 986, 987, 1038, 1045, 1050, 1058, 1096, 1110, 1135, 1152, 1155, 1290, 1747, 1782], "q = (1/2, 1/2, 1/2)": [55, 55, 90, 90, 111, 111, 114, 114, 135, 135, 164, 164, 191, 191, 216, 216, 234, 234, 243, 243, 286, 286, 343, 343, 371, 371, 402, 402, 419, 419, 425, 425, 483, 483, 564, 564, 615, 615, 627, 627, 678, 678, 699, 699, 774, 774, 985, 985, 1058, 1058, 1088, 1088, 1114, 1114, 1155, 1155, 1197, 1197, 1755, 1755], "q = (0, 1/2, 0)": [59, 59, 73, 73, 78, 78, 116, 116, 121, 121, 146, 146, 186, 186, 216, 216, 242, 242, 247, 247, 275, 275, 347, 347, 377, 377, 399, 399, 410, 410, 448, 448, 480, 480, 570, 570, 599, 599, 628, 628, 679, 679, 700, 700, 776, 776, 986, 986, 1053, 1053, 1088, 1088, 1118, 1118, 1150, 1150, 1211, 1211, 1755, 1755], "q = (0, 1/2, 1/2)": [67, 67, 86, 86, 90, 90, 104, 104, 121, 121, 146, 146, 190, 190, 218, 218, 237, 237, 240, 240, 270, 270, 345, 345, 375, 375, 399, 399, 409, 409, 456, 456, 479, 479, 570, 570, 602, 602, 627, 627, 679, 679, 700, 700, 775, 775, 986, 986, 1055, 1055, 1089, 1089, 1114, 1114, 1148, 1148, 1211, 1211, 1757, 1757], "q = (1/2, 1/2, 0)": [70, 70, 85, 85, 103, 103, 123, 123, 134, 134, 158, 158, 193, 193, 212, 212, 230, 230, 242, 242, 291, 291, 345, 345, 371, 371, 402, 402, 422, 422, 426, 426, 482, 482, 564, 564, 616, 616, 622, 622, 677, 677, 700, 700, 774, 774, 985, 985, 1058, 1058, 1088, 1088, 1115, 1115, 1156, 1156, 1206, 1206, 1754, 1754]}, "dispersion_cm-1": {"(ζ, 0, 0)": {"ζ = 0": [-74, 0, 0, 0, 70, 84, 86, 111, 113, 118, 152, 170, 170, 197, 198, 211, 216, 226, 230, 272, 276, 282, 283, 294, 375, 410, 418, 419, 431, 443, 444, 446, 474, 481, 568, 582, 598, 599, 627, 628, 656, 660, 700, 703, 768, 777, 985, 988, 1038, 1045, 1048, 1063, 1111, 1121, 1135, 1161, 1186, 1238, 1747, 1766], "ζ = 1/4*": [-77, 42, 48, 58, 77, 90, 91, 104, 117, 131, 139, 174, 179, 194, 203, 211, 215, 225, 233, 264, 272, 284, 284, 305, 378, 410, 412, 420, 432, 437, 438, 444, 471, 482, 569, 580, 603, 607, 625, 627, 654, 661, 699, 702, 769, 777, 985, 987, 1039, 1044, 1049, 1064, 1112, 1133, 1139, 1160, 1188, 1229, 1749, 1763], "ζ = 1/3*": [-77, 57, 57, 71, 84, 90, 92, 99, 115, 131, 137, 176, 185, 197, 203, 209, 220, 227, 233, 256, 270, 285, 290, 308, 380, 407, 413, 419, 427, 434, 439, 444, 471, 482, 570, 579, 607, 610, 624, 625, 653, 662, 699, 702, 769, 776, 985, 986, 1039, 1043, 1049, 1065, 1114, 1137, 1143, 1159, 1190, 1224, 1751, 1761], "ζ = 1/2": [-77, 73, 75, 75, 79, 93, 98, 103, 109, 113, 146, 179, 193, 195, 202, 209, 230, 231, 233, 240, 268, 285, 296, 310, 382, 404, 414, 417, 423, 429, 441, 443, 471, 482, 571, 578, 613, 613, 621, 623, 652, 663, 699, 702, 770, 776, 984, 986, 1040, 1042, 1050, 1065, 1116, 1140, 1150, 1155, 1193, 1218, 1754, 1757]}, "(0, ζ, 0)": {"ζ = 0": [-74, 0, 0, 0, 70, 84, 87, 110, 111, 118, 152, 170, 171, 197, 198, 214, 216, 230, 242, 254, 278, 279, 282, 283, 375, 409, 410, 418, 443, 444, 446, 471, 480, 481, 573, 582, 596, 599, 627, 628, 656, 659, 700, 703, 772, 777, 985, 988, 1045, 1048, 1053, 1097, 1111, 1135, 1141, 1161, 1187, 1219, 1747, 1766], "ζ = 1/4*": [-53, 40, 44, 77, 81, 88, 99, 110, 124, 133, 152, 170, 177, 180, 204, 209, 229, 231, 248, 251, 275, 278, 299, 300, 382, 406, 410, 411, 422, 434, 447, 464, 476, 482, 559, 580, 597, 599, 627, 629, 668, 672, 700, 702, 774, 777, 986, 988, 1050, 1054, 1060, 1105, 1106, 1129, 1144, 1157, 1199, 1215, 1749, 1762], "ζ = 1/2": [59, 59, 73, 73, 78, 78, 116, 116, 121, 121, 146, 146, 186, 186, 216, 216, 242, 242, 247, 247, 275, 275, 347, 347, 377, 377, 399, 399, 410, 410, 448, 448, 480, 480, 570, 570, 599, 599, 628, 628, 679, 679, 700, 700, 776, 776, 986, 986, 1053, 1053, 1088, 1088, 1118, 1118, 1150, 1150, 1211, 1211, 1755, 1755]}, "(0, 0, ζ)": {"ζ = 0": [-74, 0, 0, 0, 70, 84, 86, 111, 111, 118, 152, 170, 170, 197, 198, 211, 216, 226, 230, 254, 276, 281, 282, 283, 375, 410, 410, 418, 431, 443, 444, 456, 473, 481, 568, 582, 597, 599, 627, 628, 656, 666, 700, 703, 768, 777, 985, 988, 1038, 1045, 1048, 1058, 1097, 1111, 1135, 1144, 1161, 1282, 1747, 1769], "ζ = 1/4*": [-75, 23, 26, 39, 74, 87, 89, 97, 116, 123, 150, 167, 173, 193, 201, 212, 218, 222, 234, 252, 275, 276, 277, 283, 375, 409, 410, 418, 431, 444, 445, 460, 473, 481, 568, 582, 599, 601, 626, 627, 657, 667, 698, 705, 768, 777, 985, 988, 1038, 1045, 1049, 1058, 1096, 1111, 1135, 1147, 1159, 1286, 1747, 1775], "ζ = 1/2": [-77, 33, 44, 60, 79, 82, 92, 93, 112, 129, 151, 162, 172, 191, 204, 213, 220, 220, 235, 250, 270, 274, 274, 285, 375, 408, 409, 418, 430, 445, 447, 463, 475, 482, 568, 582, 601, 602, 624, 625, 657, 667, 702, 702, 768, 777, 986, 987, 1038, 1045, 1050, 1058, 1096, 1110, 1135, 1152, 1155, 1290, 1747, 1782]}}, "density_of_states": {"bin_width_cm-1": 100, "percent_of_modes": [9, 13, 14, 5, 14, 4, 11, 5, 0, 3, 7, 8, 2, 0, 0, 0, 0, 3], "percent_imaginary": 1.2}, "mean_frequency_cm-1": null, "zero_point_energy_meV_per_atom": null, "vibrational_entropy_J_per_K_mol_atoms": null, "isochoric_heat_capacity_J_per_K_mol_atoms": null}, "ground_state": {"method": "r²SCAN+U+rVV10", "program": "our DFT code", "energy_above_hull_meV_per_atom": 111, "magnetic_order": "antiferromagnetic"}, "notes_on_the_results": {"notes": ["There are imaginary modes at 4 of the 8 wavevectors that were calculated. The lowest calculated mode is 83i cm⁻¹ at q = (1/2, 0, 1/2). It has 95% of its kinetic energy on O. O moves furthest. So the crystal would distort at 0 K, unless zero-point motion prevents it. Heat can make such a structure stable, which harmonic phonons can't show.", "The sums over the modes don't count as values, since they need every mode to be real. With every imaginary mode, which is 1.2% of all, taken as a real one of the same size, the sums over the zone give a mean frequency of 550 cm⁻¹, a zero-point energy of 102.3 meV per atom, and at 298 K an entropy of 16.4 and a heat capacity of 15.3 J/(K·mol of atoms). The lowest gap in the spectrum runs from 348 to 371 cm⁻¹.", "The forces are those of its calculated antiferromagnetic order at 0 K.", "The remaining notes are on the crystal's structure and ground state.", "In rougher runs, whose k-points may differ, another magnetic order lies only 1.4 meV per Mn above the one that is given, and has a gap in r²SCAN+U+rVV10 that is about 0.4 eV wider."]}, "run_times": {"this_property": ["Our DFT code, r²SCAN+U+rVV10 single point, 156 runs (spin-polarised): from 34 s (20 atoms, 288 k-points) to 4.2 min (40 atoms, 144 k-points) on 16 vCPUs, summing to 4.4 h.", "Our DFT code, PBEsol+U single point, 3 runs (20 atoms, spin-polarised): from 11 s (24 k-points, light settings) to 17 s (40 k-points) on 4 vCPUs (AMD EPYC), summing to 39 s.", "Our DFT code, PBEsol+U single point (20 atoms, 192 k-points, spin-polarised): 16 s on 16 vCPUs (AMD EPYC).", "Our DFT code, PBEsol+U relaxation, 3 runs (20 atoms, spin-polarised): from 14 s (72 k-points, 2 steps) to 39 s (90 k-points, 13 steps) on 16 vCPUs (AMD EPYC), summing to 74 s.", "Our DFT code, PBEsol+U search for the lowest filling of the orbitals (20 atoms, 12 k-points, spin-polarised, light settings): 11 s on 4 vCPUs (AMD EPYC).", "Our DFT code, PBEsol+U single point with band energies, 2 runs (20 atoms, 160 k-points, spin-polarised): 39 s (bands at 57 k-points) and 40 s (bands at 173 k-points) on 16 vCPUs (AMD EPYC).", "Our DFT code, PBEsol+U DFPT permittivity and Born charges with their ground state (20 atoms, 160 k-points, further k-points of its own for the field's response, spin-polarised): 2.9 min on 16 vCPUs (AMD EPYC).", "phonopy, phonon spectrum and thermal properties from given force constants (20 atoms): 7 s on 4 vCPUs (AMD EPYC).", "phonopy, phonon density of states from given force constants (20 atoms): 4 s on 4 vCPUs (AMD EPYC).", "phonopy, phonon dispersion from given force constants (20 atoms): 2 s on 4 vCPUs (AMD EPYC).", "Together these used 71 vCPU-hours."]}}